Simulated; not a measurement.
{"formula": "CuBSe2", "space_group": "I-42d", "property": "point defect", "of": {"defect": "Br on Se's site"}, "method": {"name": "r²SCAN supercell at one k-point, searched from several starting structures in PBEsol, corrected for its size, and set against HSE06's band edges", "program": "VASP 6.6.1, with our DFT code for the band edges and the permittivity, and pydefect 0.10.1 for the correction", "known_error": "Twenty donors' levels were 0.15 eV from measured ones on average, but the seven deeper than 0.1 eV were 0.4 off and the worst 1.4; formation energies were 0.5 eV off for Schottky and Frenkel pairs, nearly all in halides, and a like calculation of neutral oxygen vacancies was 0.8 eV off."}, "notes": ["Charges from +1 to −1 were calculated, in a supercell of 48 atoms whose images lie 9.7 Å apart. There, at one mean-value k-point, away from Γ, VASP relaxed ten defect structures with PBEsol, and then, with r²SCAN, the best at each charge that the defect held. A relaxation stops, often at its first step in the second functional, once it is predicted to gain under 4 meV more in the first or 8 meV in the second, and that gain is counted. One that runs out of steps may have up to 50 meV left. The size correction (after Kumagai and Oba) uses a static permittivity of 9.9.", "Br₂ is taken as no richer than at 1000 K and 1 bar, and all else is at 0 K.", "Only the nearest neighbours are listed, so longer bonds may be left out.", "The remaining notes are on the crystal's structure and ground state.", "r²SCAN puts Cu's and Ag's filled d levels too high, so such a compound's gap is typically 0.6 to 1.1 eV too narrow, and can close."], "caution": "Some of these results are doubtful; see the notes after them.", "values": {"host_band_gap_eV": 2.39, "stable_charges": [1, 0, -1], "transition_levels": [{"charges": "+1/0", "above_valence_band_eV": 1.21, "below_conduction_band_eV": 1.19}, {"charges": "0/-1", "above_valence_band_eV": 1.81, "below_conduction_band_eV": 0.58}], "formation_energy_with_fermi_level_at_valence_band_top_eV": {"+1": 1.28, "0": 2.48, "-1": 4.29}, "formation_energy_with_fermi_level_in_mid_gap_eV": 2.47, "growth_for_these_energies": {"favours_the_defect": "most", "chemical_potentials_from_elements_at_0_K_eV": {"Br": -1.08, "Se": -0.31}, "in_equilibrium_with": ["the phases into which the crystal would decompose, in its place", "Br₂ gas at 1000 K and 1 bar", "solid Cu₃BSe₄ from Alexandria", "solid B₇Se₃ from our own calculations"]}, "unpaired_electrons": {"+1": 0, "0": 1, "-1": 0}, "capture_of_a_carrier": {"charge_before": 0, "captures": "hole", "zero_phonon_line_eV": 1.21, "relaxation_energy_eV": 0.19, "mean_phonon_energy_meV": 42, "huang_rhys_factor": 4.6, "classical_barrier_to_nonradiative_capture_eV": 1.32, "emission_peak_if_radiative_eV": 1.01, "emission_width_at_300_K_eV": 0.26}}, "structure": {"cell": {"a": 5.287, "c": 9.67}, "sites": [["Cu", "4a", 0, 0, 0], ["B", "4b", 0, 0, 0.5], ["Se", "8d", 0.2963, 0.25, 0.125]], "relaxed_in": "r²SCAN", "starting_structure": "a calculated one from the Materials Project"}, "ground_state": {"method": "r²SCAN", "program": "our DFT code", "energy_above_hull_meV_per_atom": 42, "magnetic_order": "none"}, "notes_on_the_results": {"notes": ["Aligned by the mean electrostatic potential, HSE06's valence-band top lies 0.58 eV below r²SCAN's, and its conduction-band bottom 0.10 eV above r²SCAN's, whose gap is 1.72 eV with the supercell's settings. Unless it is said below, a deep level stays put while those edges move, so its depth changes by that edge's shift.", "At a charge of +1, it has 1 B at 2.05 Å and 2 Cu at 2.49 to 2.58 Å, where Se had 2 B at 2.09 Å and 2 Cu at 2.38 Å, and one B atom has moved 1.0 Å away from the defect's site. At a charge of 0, with one unpaired electron and 57% of the atoms' spin on one B and one Cu, it has 1 B at 2.05 Å and 2 Cu at 2.51 to 2.58 Å, where Se had 2 B at 2.09 Å and 2 Cu at 2.38 Å, and one B atom has moved 1.2 Å away from the defect's site. At a charge of −1, it has 1 B at 2.06 Å and 2 Cu at 2.51 to 2.56 Å, where Se had 2 B at 2.09 Å and 2 Cu at 2.38 Å, and one B atom has moved 1.2 Å away from the defect's site.", "These energies put the crystal 42 meV per atom above its competing phases of other formulas, so it is taken as level with them, which narrows the chemical potentials' range or fixes them.", "At a charge of 0 the defect can capture a hole from the valence-band top, which frees 1.21 eV. The atoms then move, by 1.9 amu^½ Å in mass-weighted distance, and give 0.19 eV to phonons, so the emission peaks at 1.01 eV. By the forces that set off that motion, the phonons' mean energy is 42 meV, and so the Huang–Rhys factor is 4.6. That makes the band 0.21 eV wide at half its height in the cold, and 0.26 eV at 300 K. The two states' parabolas cross 1.3 eV up, which is the classical barrier to capture without light. Any error in HSE06's gap passes into these energies. Stiff modes rule the phonons' mean energy, so the Huang–Rhys factor is a lower bound. In our tests in GaN, this method's emission peaks were 0.15 to 0.9 eV too low."]}, "run_times": {"this_property": ["Our DFT code, r²SCAN single point (8 atoms, 75 k-points): 4 s on 4 vCPUs (AMD EPYC).", "Our DFT code, HSE06 single point with band energies (8 atoms, 75 k-points, bands at 2 k-points): 17 s on 16 vCPUs (AMD EPYC).", "Our DFT code, r²SCAN single point with band energies (8 atoms, 147 k-points, bands at 4 k-points): 13 s on 4 vCPUs (AMD EPYC).", "Our DFT code, r²SCAN DFPT Γ-point phonons, permittivity and Born charges with their ground state (8 atoms, 5×5×5 k-mesh, 5×5×5 k-mesh for the density and further k-points of its own for the field's response): 31 s on 16 vCPUs (Intel Xeon).", "pydefect, finite-size charge corrections, 11 runs: 2 to 3 s each on 4 vCPUs (Intel Xeon), summing to 23 s.", "Its runs, timed or not, include those on the perfect crystal, and any on an element, but not those behind its hull of competing phases."]}}